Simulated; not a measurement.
{"formula": "BaIn", "space_group": "Cmcm", "property": "Seebeck coefficient against doping and temperature", "of": {"carriers": "electrons"}, "method": {"name": "Boltzmann equation at a constant relaxation time, on r²SCAN's bands with spin–orbit coupling", "program": "The DFT code and BoltzTraP2 26.3.1", "known_error": "In our tests on six undoped semimetals at 300 K, it had the wrong sign in four, and missed the measured coefficients by 9 to 177 μV/K. In later tests with the DFT code on ScAs and WSi₂, whose bands overlap by over 1 eV, it had the right signs, and missed their small coefficients by up to 7 μV/K. Our only test on a doped crystal whose bands overlap by over 0.1 eV in r²SCAN was Cu₃SbSe₄, which is really a semiconductor, and there it missed measured coefficients by up to 340 μV/K."}, "notes": ["Each mass is that of one parabolic band with as many electrons and the same conductivity or Seebeck coefficient. Those are of the electrons alone, and count the undoped crystal's own among them.", "The values without an axis are for grains of all orientations side by side.", "While one sign of carrier conducts, the coefficient depends on how the relaxation time changes with energy, and not on its length. The second set of values has scattering in proportion to the density of states, which in doped crystals missed measurements by more, nearly always falling short, and sometimes had the wrong sign. Among undoped semimetals it had the measured sign in CoSi, NbP, NbAs, TaAs and ScAs, but on r²SCAN's bands not in Fe₂VAl.", "Doping only moves the Fermi level in the static crystal's bands, which is crude at 10²¹ per cm³. Phonon drag and polarons are left out, and whether the crystal can be so doped or so heated isn't calculated."], "caution": "Some of these results are doubtful; see the notes after them.", "structure": {"cell": {"a": 8.243, "b": 12.696, "c": 5.579}, "sites": [["Ba", "4c", 0, 0.1263, 0.25], ["Ba", "4c", 0, 0.678, 0.25], ["In", "8g", 0.198, 0.4233, 0.25]], "relaxed_in": "r²SCAN", "starting_structure": "a calculated one from the Materials Project"}, "values": {"net_doping_per_cm3": [1e+18, 1e+19, 1e+20, 1e+21], "seebeck_coefficient_microvolt_per_K": {"300 K": [6, 6, 5, -18], "600 K": [-2, -2, -4, -26], "900 K": [-12, -12, -14, -29]}, "seebeck_coefficient_with_scattering_by_density_of_states_microvolt_per_K": {"300 K": [-8, -8, -7, 27], "600 K": [7, 7, 8, 24], "900 K": [12, 12, 13, 23]}, "seebeck_coefficient_by_axis_microvolt_per_K": {"a": {"300 K": [8, 7, 6, -35], "600 K": [-15, -15, -17, -49], "900 K": [-34, -35, -37, -57]}, "b": {"300 K": [12, 12, 11, 3], "600 K": [14, 14, 14, 4], "900 K": [12, 12, 12, 5]}, "c": {"300 K": [0, 0, -1, -17], "600 K": [-6, -6, -8, -26], "900 K": [-14, -14, -15, -28]}}, "conductivity_over_relaxation_time_1e18_per_ohm_m_s": {"300 K": [79, 79, 78, 84], "600 K": [81, 81, 81, 88], "900 K": [84, 84, 85, 92]}, "conductivity_over_relaxation_time_by_axis_1e18_per_ohm_m_s": {"a": {"300 K": [69, 69, 68, 84], "600 K": [71, 71, 72, 89], "900 K": [76, 76, 77, 94]}, "b": {"300 K": [76, 76, 75, 65], "600 K": [77, 77, 76, 69], "900 K": [77, 77, 77, 73]}, "c": {"300 K": [92, 92, 92, 100], "600 K": [96, 96, 96, 110], "900 K": [100, 100, 100, 110]}}, "undoped_seebeck_coefficient_microvolt_per_K": {"300 K": 6, "600 K": -2, "900 K": -12}, "undoped_seebeck_coefficient_with_scattering_by_density_of_states_microvolt_per_K": {"300 K": -8, "600 K": 7, "900 K": 12}, "undoped_seebeck_coefficient_by_axis_microvolt_per_K": {"a": {"300 K": 8, "600 K": -15, "900 K": -34}, "b": {"300 K": 12, "600 K": 14, "900 K": 12}, "c": {"300 K": 0, "600 K": -6, "900 K": -14}}, "undoped_conductivity_over_relaxation_time_1e18_per_ohm_m_s": {"300 K": 79, "600 K": 81, "900 K": 84}, "undoped_conductivity_over_relaxation_time_by_axis_1e18_per_ohm_m_s": {"a": {"300 K": 69, "600 K": 71, "900 K": 76}, "b": {"300 K": 77, "600 K": 77, "900 K": 77}, "c": {"300 K": 92, "600 K": 96, "900 K": 100}}, "undoped_carriers_of_each_sign_per_cm3": {"300 K": 4.6e+20, "600 K": 5.4e+20, "900 K": 6.7e+20}, "fermi_level_above_the_conduction_band_bottom_eV": {"300 K": [0.78, 0.78, 0.8, 0.91], "600 K": [0.78, 0.78, 0.8, 0.9], "900 K": [0.78, 0.78, 0.79, 0.88]}, "conductivity_mass_in_electron_masses": {"300 K": [0.32, 0.32, 0.33, 0.42], "600 K": [0.35, 0.35, 0.36, 0.46], "900 K": [0.41, 0.41, 0.42, 0.52]}, "seebeck_mass_in_electron_masses": {"300 K": [0.63, 0.63, 0.67, 1.2], "600 K": [0.69, 0.69, 0.74, 1.2], "900 K": [0.75, 0.75, 0.79, 1.1]}, "highest_power_factor_over_relaxation_time_1e10_W_per_m_K2_s": {"300 K": 2.6, "600 K": 5.8, "900 K": 7.7}, "doping_at_that_power_factor_per_cm3": {"300 K": 1e+21, "600 K": 1e+21, "900 K": 1e+21}, "seebeck_coefficient_at_that_power_factor_microvolt_per_K": {"300 K": -18, "600 K": -26, "900 K": -29}, "overlap_of_these_bands_eV": 1.05}, "ground_state": {"method": "r²SCAN", "program": "dft", "energy_above_hull_meV_per_atom": 0, "magnetic_order": "none"}, "notes_on_the_results": {"notes": ["The undoped crystal's own electrons and holes change the coefficient by 10 μV/K or more up to 10²¹ per cm³ at 300 K, up to 10²¹ at 600 K and up to 10²¹ at 900 K, and the second set's often at heavier doping and lower temperature too. Those values, of which some even have their sign reversed, hang on the overlap, and on giving electrons and holes the same relaxation time. r²SCAN can close a real gap. HSE06 gives these bands no gap.", "The bands have an overlap of 1.05 eV, against an overlap of 1.05 eV without spin–orbit coupling. A narrow gap or an overlap can change much with the method, and these results with it.", "Within 0.3 eV of their bottom, the conduction bands have minima at the zone-boundary point k = (0, 1, 0) (one valley). Here k is in the reciprocal axes of the conventional cell. Valleys with a barrier of under 15 meV between them count as one.", "BoltzTraP2 interpolated the bands from 761 k-points that symmetry leaves distinct, and misses further points in and around the overlap by about 3 meV.", "If the real crystal has a gap, even HSE06 may leave it too narrow or closed, since the structure was relaxed without one, which can move the bonds that set it.", "The undoped values hang on the overlap, and the coefficient above all on the assumption that electrons and holes have the same relaxation time. At 300, 600 and 900 K the two sets disagree even in its sign, so the bands alone don't settle it.", "The highest power factor is sought among the dopings of 10¹⁷ to 10²¹ per cm³ that give the coefficient the carriers' own sign, and leave the Fermi level within 0.5 eV of the overlap. At 300, 600 and 900 K it is still rising at one of those limits. At 300, 600 and 900 K its coefficient is under 100 μV/K in size, so the carriers' own conduction of heat would leave a poor thermoelectric."]}, "run_times": {"this_property": ["r²SCAN+SOC single point with band energies, 4 runs (8 atoms, 192 k-points): from 26 s (bands at 36 k-points) to 67 s (bands at 256 k-points) on 16 vCPUs (AMD EPYC), summing to 3.7 min.", "BoltzTraP2, band interpolation and Boltzmann transport (8 atoms, 13 bands, 761 irreducible k-points): 33 s on 4 vCPUs (AMD EPYC).", "BoltzTraP2, band interpolation and search for valleys (8 atoms, 13 bands, 761 irreducible k-points): 24 s on 4 vCPUs (AMD EPYC).", "Together these used 64 vCPU-minutes."]}}